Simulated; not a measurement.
{"formula": "SrAcGaS4", "space_group": "P2_1/m", "property": "band gap", "method": {"name": "HSE06, without phonons or spin–orbit coupling, but for the values that name the coupling", "program": "dft", "known_error": "In our tests on 150 semiconductors to which it gave 1 to 4 eV, HSE06 missed the measured gap by 0.3 eV on average, and was up to about 1 eV too narrow in ionic ones."}, "notes": ["The change that spin–orbit coupling makes to the gap is from HSE06 made self-consistent with it.", "Coordinates of k are in the reciprocal axes of the conventional cell."], "structure": {"cell": {"a": 6.719, "b": 6.655, "c": 8.271, "beta": 107.8}, "sites": [["Sr", "2e", 0.2349, 0.25, 0.4333], ["Ga", "2e", 0.7264, 0.25, 0.7973], ["Ac", "2e", 0.2743, 0.25, 0.9446], ["S", "2e", 0.9057, 0.25, 0.0812], ["S", "2e", 0.925, 0.25, 0.623], ["S", "4f", 0.5017, 0.0076, 0.2569]], "relaxed_in": "r²SCAN+rVV10", "starting_structure": "a calculated one from the Alexandria database"}, "values": {"band_gap_eV": 2.69, "gap_type": "indirect", "valence_top_at": "Γ", "conduction_bottom_at": "zone-boundary point k = (0.5, 0, 0)", "least_direct_gap_eV": 2.96, "least_direct_gap_at": "zone-boundary point k = (0.5, 0, 0)", "band_gap_with_spin_orbit_eV": 2.69, "least_direct_gap_with_spin_orbit_eV": 2.96}, "ground_state": {"method": "r²SCAN+rVV10", "program": "dft", "energy_above_hull_meV_per_atom": 38, "band_gap_eV": 2.18, "band_gap_with_spin_orbit_eV": 2.18, "magnetic_order": "none"}, "run_times": {"this_property": ["HSE06 single point with band energies (14 atoms, 24 k-points, bands at 3 k-points): 30 s on 32 vCPUs (Intel Xeon).", "HSE06 single point with band energies (14 atoms, 12 k-points, bands at 1 k-point): 27 s on 16 vCPUs (Intel Xeon).", "HSE06+SOC single point with band energies (14 atoms, 12 k-points, bands at 1 k-point): 5.9 min on 32 vCPUs (Intel Xeon).", "Together these used 3.5 vCPU-hours."]}}